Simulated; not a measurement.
{"formula": "Cs3KZn2Cl8", "space_group": "P-3m1", "property": "effective masses", "method": {"name": "r²SCAN+rVV10 without spin–orbit coupling or phonons, as the bare bands' conductivity masses, averaged over each edge's carriers at 300 K", "program": "The DFT code and BoltzTraP2 26.3.1", "known_error": "We have no test on bands as narrow as its holes', whose masses depend strongly on the functional, and whose real carriers often hop as small polarons, while in our tests the electrons' masses of 12 semiconductors were 8% off HSE06's."}, "notes": ["A carrier's mass is the harmonic mean over directions.", "The distance to the next band is the least at one k-point, among the states within 0.1 eV of the edge.", "Spin–orbit coupling splits a degenerate valence top, and can make the holes' density-of-states mass lighter.", "The remaining notes are on the crystal's structure and ground state.", "The gap of a halide in r²SCAN+rVV10 is typically 25 to 35% too narrow, by our tests."], "values": {"electron_mass_mₑ": 0.43, "electron_masses_by_direction_mₑ": {"in the ab plane": 0.44, "along c": 0.42}, "electron_density_of_states_mass_mₑ": 0.42, "effective_density_of_conduction_states_at_300_K_per_cm3": 6.9e+18, "conduction_bottom_at": "Γ", "distance_to_the_next_conduction_band_eV": 1.1, "hole_mass_mₑ": 8.2, "hole_masses_by_direction_mₑ": {"in the ab plane": 6.3, "along c": 20}, "hole_density_of_states_mass_mₑ": 8.9, "effective_density_of_valence_states_at_300_K_per_cm3": 6.7e+20, "valence_top_at": "Γ", "distance_to_the_next_valence_band_eV": 0.0}, "structure": {"cell": {"a": 7.4, "c": 9.597}, "sites": [["Cs", "1a", 0, 0, 0], ["Cs", "2d", "1/3", "2/3", 0.3731], ["K", "1b", 0, 0, 0.5], ["Zn", "2d", "1/3", "2/3", 0.8012], ["Cl", "2d", "1/3", "2/3", 0.0301], ["Cl", "6i", 0.1725, 0.8275, 0.7004]], "relaxed_in": "r²SCAN+rVV10", "starting_structure": "a calculated one from the Alexandria database"}, "ground_state": {"method": "r²SCAN+rVV10", "program": "dft", "energy_above_hull_meV_per_atom": 33, "magnetic_order": "none"}, "notes_on_the_results": {"notes": ["Two bands meet at the valence top, to within 5 meV."]}, "run_times": {"this_property": ["r²SCAN+rVV10 single point with band energies, 5 runs (14 atoms, 18 k-points): from 10 s (bands at 24 k-points) to 42 s (bands at 320 k-points) on 16 vCPUs (Intel Xeon), summing to 1.9 min.", "BoltzTraP2, band interpolation and Boltzmann transport (14 atoms, 12 bands, 161 irreducible k-points): 3 s on 4 vCPUs (AMD EPYC).", "Together these used 31 vCPU-minutes."]}}